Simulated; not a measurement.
{"formula": "ZnAs2", "space_group": "P2_1/c", "property": "barrier to an atom's migration", "of": {"atom": "Zn", "mechanism": "vacancy", "path": "the easiest"}, "method": {"name": "HSE06 in a supercell, on paths from nudged elastic bands in the learned potential PET-MAD", "program": "The DFT code, with UPET 0.3.1 and ASE 3.30 for the paths", "known_error": "In our tests on 21 barriers of charged defects in insulators, nearly all of them vacancies, HSE06 missed the measured one by 0.16 eV on average and was too low in 17, where r²SCAN missed by 0.13 eV; none of those defects was neutral."}, "notes": ["The barrier is the least energy, above the lowest form of one isolated vacancy, at which the hops that were found join into an endless path. The energy to make the vacancy, its binding to other defects, and zero-point motion are left out.", "The potential's own figures come from structures that the learned potential PET-MAD relaxed and DFT didn't. The potential was trained on r²SCAN.", "HSE06 samples the supercell's whole zone with a mesh of 6 k-points.", "The limiting hop is that of DFT's path, and needn't be the one that sets the potential's own barrier.", "For such a defect a potential can be much farther from DFT than for a simple ion in a salt.", "An element's sites are numbered in the order in which the structure lists them.", "The search follows a limited number of forms and hops, and can miss a lower path.", "Fixed settings of the search for hops, unless a run says otherwise: BFGS relaxes the defect's forms to 0.015 eV/Å or for 150 steps, whichever comes first. Each hop is first relaxed halfway along, in up to 5 of the roomiest ways past the atoms in between. Only hops that may bear on a barrier, and a few more, get a band, by one of those ways. Another way gets one only if its middle lies below that band's top, so a lower way can be missed. A band starts with 5 to 9 images between its ends, and has springs of 1 eV/Å² and the improved tangent. FIRE moves it to 0.3 eV/Å or for 25 steps, and then, with its top image climbing and looser limits for the others, to 0.04 eV/Å or for 80 steps. A band that passes a resting place is split there. A top image that hasn't settled is then moved on its own, by BFGS. A hop is given up if its ends relax to other places, if over 0.12 eV/Å is left on its top image, or if an atom jumps over 2.2 Å between images. In a larger cell BFGS relaxes each form and saddle to 0.01 eV/Å or for 110 steps, with a saddle kept from moving along its unstable mode, or along its band if none is found. It counts as lost there if its fastest atom's distance to one of its 4 nearest neighbours changes by over 0.3 Å. Any band still running 120 minutes into the search is stopped, and so is any relaxation at 180 minutes.", "Fixed settings of the denser bands in PET-MAD: up to 12 hops that still have no saddle, and may decide the easiest path or the barrier that was asked for, get such bands from two starts, and keep the lower. Those have 7 to 35 images between their ends, whatever number the run has set, and springs of 5 eV/Å². FIRE moves them whole for up to 250 steps, and only then do their top images climb, by BFGS. They are given up 220 minutes into the search, and in this potential the search's other two limits on time are 180 minutes longer than usual.", "Fixed settings of DFT's correction of a hop: it takes up to 10 quasi-Newton steps, which start from the potential's force constants and move no atom over 0.2 Å. They end once the next is predicted to change the energy by under 0.02 eV, or 0.06 after the last that is allowed, and that change is added. A saddle whose first forces reach 0.15 eV/Å (rms) is also tested by a step off it, if any step is left. HSE06 takes its own such steps after the semilocal functional's, from that one's geometry and force constants wherever it has settled the cell."], "values": {"barrier_eV": 1.02, "path_crosses_the_crystal": "along c", "hops_calculated_in_DFT": [{"between": "Zn1 and Zn1", "length_Å": 4.01, "direction": "along c", "saddle_above_the_lowest_form_eV": 1.02}, {"between": "Zn2 and Zn2", "length_Å": 4.34, "saddle_above_the_lowest_form_eV": 1.92}], "energy_above_the_lowest_form_eV": {"Zn1": 0.0, "Zn2": 0.45}, "neighbours_of_the_moving_atom": {"at_the_limiting_saddle": "4 As at 2.45 to 2.82 Å, 2 more As at 3.27 to 3.36 Å and 2 Zn at 3.58 to 4.11 Å", "nearest_other_atom_there": "As at 3.82 Å", "nearest_As_there_had_they_not_moved": "2.28 to 3.11 Å", "nearest_As_when_it_is_on_its_lattice_site": "4 at 2.41 to 2.47 Å"}, "by_the_learned_potential_alone": {"barrier_without_size_correction_eV": 1.44, "energies_along_the_limiting_hop_without_size_correction_eV": [0.0, 0.45, 1.38, 1.62, 1.52, 1.28, 0.83, 0.28, 0.01], "limiting_hop_bows_by_Å": 0.8}}, "structure": {"cell": {"a": 9.274, "b": 7.69, "c": 8.015, "beta": 102.48}, "sites": [["Zn", "4e", 0.0817, 0.2493, 0.3946], ["Zn", "4e", 0.3888, 0.6002, 0.2232], ["As", "4e", 0.067, 0.7442, 0.8924], ["As", "4e", 0.2377, 0.5127, 0.4329], ["As", "4e", 0.2434, 0.5082, 0.9364], ["As", "4e", 0.3852, 0.5759, 0.7194]], "relaxed_in": "r²SCAN", "starting_structure": "a measured one from the Crystallography Open Database"}, "ground_state": {"method": "r²SCAN", "program": "dft", "energy_above_hull_meV_per_atom": 0, "magnetic_order": "none"}, "notes_on_the_results": {"notes": ["The supercell has 48 atoms and repeats every 10.9 Å, with the crystal's lattice held. The supercell is neutral, but its vacancy may pass charge to the crystal's bands, and a real one may be charged. The lattice is r²SCAN's, and HSE06's own could give another barrier.", "As the potential relaxes it in this supercell, without DFT, the vacancy is lowest at Zn1. It is 0.08 eV higher at Zn2.", "The barrier isn't corrected for the strain between the defect and its periodic copies, which is often worth 0.1 eV. The potential's correction, from a cell of 288 atoms (18.8 Å), wasn't applied, since the potential misses HSE06's energy for a form or saddle here by over 0.2 eV. The potential's own barrier is about the same in both cells, at 1.44 and 1.41 eV.", "For comparison, r²SCAN by the DFT code puts the limiting saddle 1.27 eV above the same form of the vacancy, in the same supercell, where HSE06 has 1.02.", "With the vacancy at rest the supercell has an empty level that doesn't lie clearly above the crystal's valence band, so the vacancy itself may be charged. A band's carriers are described poorly by so few k-points, which can shift the barrier.", "The supercell's net moment is 0.7 μB with the vacancy at rest, and 0.0 at the saddle. Each was started from one pattern of spins, and other states of the spins or orbitals, which weren't searched, could shift the barrier.", "On the vacancy as r²SCAN had relaxed it, HSE06 found forces of 0.18 eV/Å (rms), and took 1 step, which moved atoms by up to 0.05 Å. On the saddle as r²SCAN had relaxed it, HSE06 found forces of 0.19 eV/Å (rms), and took 1 step, which moved atoms by up to 0.15 Å.", "Of 17 candidate hops, the potential has a finished band for 15. With no correction for the cell's size, it has the limiting hop's top at 1.62 eV. The lowest hops that this calculation left to the potential are one from Zn1 to Zn2, of 4.41 Å, with its top at 2.01 eV; one from Zn1 to Zn2, of 4.36 Å, at 2.02 eV; another from Zn1 to Zn2, of 4.36 Å, at 2.13 eV. Those with no finished band include one from Zn1 to Zn2, of 5.96 Å, whose roughly relaxed middle lies at 3.35 eV.", "HSE06's barrier was sought only for the easiest path. In the semilocal functional, the easiest path takes 1.27 eV, and joining hops into one network in all three directions takes 1.96 eV, by a calculation that rests partly on structures which only the potential relaxed.", "In the supercell the potential has 1.44 eV for the saddle that limits its own easiest path, and on the same structures, with no atom moved, a second potential, PET-OMat, has 1.46 eV.", "The remaining notes are on the crystal's structure and ground state.", "At its size, the gap in r²SCAN is typically 20 to 40% too narrow, by our tests, and can be under half the real one."]}, "run_times": {"this_property": ["HSE06 single point (24 atoms, 6 k-points): 13 s on 16 vCPUs (AMD EPYC).", "HSE06 single point, 10 runs (47 atoms, 6 k-points, spin-polarised): 1.9 to 6.4 min each on 32 vCPUs, summing to 41 min.", "r²SCAN single point (24 atoms, 6 k-points): 12 s on 4 vCPUs (Intel Xeon).", "r²SCAN single point, 10 runs (47 atoms, 4 k-points, spin-polarised): 16 to 49 s each on 16 vCPUs, summing to 5.0 min.", "The learned potential PET-MAD, relaxations and nudged elastic bands for a vacancy's hops, then single points of the smaller cell in PET-OMat (47 atoms, at least 15 paths, minima and saddles relaxed again with 287 atoms): 6.2 min on 16 vCPUs (AMD EPYC).", "The learned potential PET-MAD, finite-difference Hessian to precondition DFT's steps, 4 runs (47 atoms): 32 to 36 s each on 4 vCPUs (AMD EPYC), summing to 2.2 min.", "Together these used 25 vCPU-hours."]}}